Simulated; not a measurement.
{"formula": "RhZr6Br15", "space_group": "Im-3m", "property": "spin–orbit splittings at the band edges", "method": {"name": "r²SCAN with spin–orbit coupling", "program": "dft", "known_error": "In our tests on 11 semiconductors with no atom heavier than tellurium, r²SCAN's split-off energies were typically 5% under the measured ones (in Carrier and Wei, arXiv:cond-mat/0403409), while its gaps are usually too narrow, and its spin splittings have had only one test against measurement (Sakano et al., arXiv:1205.3005)."}, "notes": ["The bands, and so the gap, were made self-consistent with spin–orbit coupling, with no atom moved.", "The crystal has an inversion, which with time reversal keeps every level twofold, so no band's spins are split.", "The remaining notes are on the crystal's structure and ground state.", "In our tests on compounds of Rh, Ir, Pd, Pt or Au with oxygen or a halogen, the gap in r²SCAN+rVV10 was typically 30 to 50% narrower than HSE06's, which may itself be too wide."], "values": {"r²SCAN_gap_without_the_coupling_eV": 1.13, "r²SCAN_gap_with_the_coupling_eV": 1.08, "valence_top_at": "Γ", "conduction_bottom_at": "Γ", "valence_split_off_energy_eV": 0.13, "valence_spin_splitting_meV": 0, "valence_spin_splitting_coefficient_α_eV_Å": 0, "conduction_split_off_energy_eV": 0.018, "conduction_spin_splitting_meV": 0, "conduction_spin_splitting_coefficient_α_eV_Å": 0}, "structure": {"cell": {"a": 10.757}, "sites": [["Rh", "2a", 0, 0, 0], ["Zr", "12e", 0.2387, 0, 0], ["Br", "6b", 0, 0.5, 0.5], ["Br", "24h", 0, 0.2502, 0.2502]], "relaxed_in": "r²SCAN+rVV10", "starting_structure": "a guess, made by putting other elements into another crystal's structure, and relaxing or resizing it with learned potentials"}, "ground_state": {"method": "r²SCAN+rVV10", "program": "dft", "energy_above_hull_meV_per_atom": 0, "magnetic_order": "none"}, "notes_on_the_results": {"notes": ["Without the coupling, the valence edge at Γ is a threefold level. With it, the edge there is fourfold, counting spins, and a twofold level lies 129 meV lower, which is the split-off energy.", "Without the coupling, the conduction edge at Γ is a threefold level. With it, the edge there is fourfold, counting spins, and a twofold level lies 18 meV higher, which is the split-off energy."]}, "run_times": {"this_property": ["r²SCAN single point, 2 runs (22 atoms): 5 s (3×3×3 k-mesh) and 20 s (4×4×4 k-mesh) on 4 vCPUs.", "r²SCAN single point with band energies (22 atoms, 3×3×3 k-mesh, bands at 22 k-points): 14 s on 16 vCPUs (Intel Xeon).", "r²SCAN single point with band energies (22 atoms, 3×3×3 k-mesh, bands at 2 k-points): 18 s on 4 vCPUs (Intel Xeon).", "r²SCAN+SOC single point with band energies (22 atoms, 3×3×3 k-mesh, with a search for the band edges over many further k-points): 16 s on 16 vCPUs (Intel Xeon).", "Together these used 11 vCPU-minutes."]}}